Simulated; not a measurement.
{"formula": "MnO", "space_group": "R-3m", "property": "the optical frequencies, with the atoms that move in each", "method": {"name": "lattice dynamics at Γ, starting from the crystal as relaxed in PBE", "program": "our DFT code", "run_in": "PBE", "as_run": ["Our DFT code calculated the vibrations at Γ by perturbation theory in PBE, for the relaxed crystal, in its magnetic order."], "in_general": "The harmonic frequencies at the zone centre of the primitive cell are calculated in the ground state's own method and magnetic order, for a metal or an insulator. They leave out the longitudinal shift, anharmonicity and the rest of the zone, so they can't show that a crystal is stable. Against 15 or more crystals' measurements, r²SCAN's and HSE06's highest frequency was typically 2 or 3% off, more if soft. Our DFT code gives the force constants, or VASP the forces on displaced atoms, from which our own scripts take them. The scripts impose the crystal's symmetry and the acoustic sum rule, and find the modes."}, "notes": ["Our DFT code calculated the vibrations at Γ by perturbation theory in PBE, for the relaxed crystal, in its magnetic order."], "structure": {"cell": {"a": 3.183, "c": 7.445}, "sites": [["Mn", "3a", 0, 0, 0], ["O", "3b", 0, 0, 0.5]], "relaxed_in": "PBE", "starting_structure": "a measured one from the Crystallography Open Database"}, "values": {"lowest_optical_vibration_at_Γ_in_cm⁻¹": 83, "highest_vibration_at_Γ_without_the_longitudinal_shift_in_cm⁻¹": 257}, "notes_on_the_results": {"notes": ["Optical vibrations at Γ in cm⁻¹, each with the element that has the largest share of its kinetic energy: 83 (×2, 77% O), 257 (77% O). In a polar crystal these are the transverse frequencies.", "Each element's frequency in cm⁻¹, if one of its atoms moved in every primitive cell, all in step, with the other atoms held, as a root mean square over sites and directions: Mn 77 and O 143. That leaves out the forces between an atom and its own copies, the nearest 3.1 Å away, so an atom that moved alone could be far faster. The root mean square of all the frequencies at Γ, with the three acoustic ones as zero, is 115 cm⁻¹."]}, "run_times": {"this_calculation": ["Our DFT code, PBE DFPT Γ-point phonons with their ground state (4 atoms, 500 k-points, spin-polarised): 27 s on 16 vCPUs (Intel Xeon)."]}}